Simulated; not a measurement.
{"formula": "ZnSnSb2", "space_group": "I-42d", "property": "point defect", "of": {"defect": "C on Sb's site"}, "method": {"name": "r²SCAN+rVV10 supercell at one k-point, searched from several starting structures in PBEsol, corrected for its size, and set against HSE06's band edges", "program": "VASP 6.6.1, with our DFT code for the band edges and the permittivity, and pydefect 0.10.1 for the correction", "known_error": "Twenty-four acceptors' levels were 0.26 eV from measured ones on average, and mostly too deep; formation energies were 0.5 eV off for Schottky and Frenkel pairs, nearly all in halides, and a like calculation of neutral oxygen vacancies was 0.8 eV off."}, "notes": ["Only the nearest neighbours are listed, so longer bonds may be left out.", "The remaining notes are on the crystal's structure and ground state.", "With spin–orbit coupling a gap in r²SCAN+rVV10 is usually too narrow, so it needn't be nearer the real one than the gap without."], "caution": "Some of these results are doubtful; see the notes after them.", "values": {"host_band_gap_eV": 0.57, "stable_charges": [0, -1], "transition_levels": [{"charges": "0/-1", "above_valence_band_eV": 0.02, "below_conduction_band_eV": 0.56, "kind": "shallow acceptor"}], "formation_energy_with_fermi_level_at_valence_band_top_eV": {"0": 2.88, "-1": 2.89}, "formation_energy_with_fermi_level_in_mid_gap_eV": 2.61, "growth_for_these_energies": {"favours_the_defect": "most", "chemical_potentials_from_elements_at_0_K_eV": {"C": 0.0, "Sb": -0.17}, "in_equilibrium_with": ["elemental C", "elemental Sn", "elemental Zn"]}}, "structure": {"cell": {"a": 6.277, "c": 12.607}, "sites": [["Zn", "4a", 0, 0, 0], ["Sn", "4b", 0, 0, 0.5], ["Sb", "8d", 0.2234, 0.25, 0.125]], "relaxed_in": "r²SCAN+rVV10", "starting_structure": "a calculated one from the Materials Project"}, "ground_state": {"method": "r²SCAN+rVV10", "program": "our DFT code", "energy_above_hull_meV_per_atom": 0, "magnetic_order": "none"}, "notes_on_the_results": {"notes": ["Charges from +1 to −1 were calculated, in a supercell of 48 atoms whose images lie 11.8 Å apart. There, at one mean-value k-point, away from Γ, VASP relaxed six defect structures with PBEsol, and then, with r²SCAN+rVV10, the best at each charge that the defect held. A relaxation stops, often at its first step in the second functional, once it is predicted to gain under 4 meV more in the first or 8 meV in the second, and that gain is counted. One that runs out of steps may have up to 50 meV left. The size correction (after Kumagai and Oba) uses a static permittivity of 15.2 to 15.4 by axis, from our DFT code's perturbation theory with r²SCAN. That functional gives this crystal a direct gap of only 0.26 eV, so the permittivity is a rough one, from a coarse k-mesh that avoids the points of high symmetry.", "Aligned by the mean electrostatic potential, HSE06's valence-band top lies 0.15 eV below r²SCAN+rVV10's, and its conduction-band bottom 0.18 eV above r²SCAN+rVV10's, whose gap is 0.24 eV with the supercell's settings. Spin–orbit coupling is left out, and may narrow that gap by up to a few tenths of an eV. Unless it is said below, a deep level stays put while those edges move, so its depth changes by that edge's shift.", "The level (0/−1) is shallow: no deeper state of its hole was found by a search that began in PBEsol, and a hydrogen-like model with a calculated band mass of 0.28 free-electron masses binds it by roughly 0.016 eV.", "At a charge of −1, it has 2 Zn at 2.04 Å and 2 Sn at 2.23 Å, where Sb had 2 Zn at 2.63 Å and 2 Sn at 2.82 Å.", "The remaining notes are on the crystal's structure and ground state.", "In r²SCAN+rVV10, a gap as narrow as this crystal's is often half the real one, or less."]}, "run_times": {"this_property": ["Our DFT code, r²SCAN single point, 2 runs (8 atoms): 7 s (36 k-points) and 10 s (147 k-points) on 4 vCPUs (AMD EPYC).", "Our DFT code, r²SCAN single point with band energies, 5 runs (8 atoms): from 10 s (75 k-points, bands at 4 k-points) to 23 s (5×5×5 k-mesh, bands at 61 k-points) on 4 vCPUs (AMD EPYC), summing to 68 s.", "Our DFT code, HSE06 single point with band energies, 2 runs (8 atoms, 75 k-points, bands at 3 k-points): 73 s to 1.9 min each on 16 vCPUs (AMD EPYC).", "Our DFT code, r²SCAN DFPT permittivity and Born charges with their ground state (8 atoms, 32 k-points): 4.1 min on 4 vCPUs (AMD EPYC).", "Our DFT code, r²SCAN DFPT Γ-point phonons with their ground state (8 atoms, 32 k-points): 21 min on 4 vCPUs (AMD EPYC).", "pydefect, finite-size charge corrections, 5 runs: 2 s each on 4 vCPUs (Intel Xeon), summing to 10 s.", "Its runs, timed or not, include those on the perfect crystal, and any on an element, but not those behind its hull of competing phases."]}}